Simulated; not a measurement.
{"formula": "Tl4Mn3Cl10", "space_group": "I4/mmm", "property": "magnetic ground state among collinear orders", "method": {"name": "r²SCAN+U+rVV10 (U = 1.7 eV on Mn)", "program": "dft", "known_error": "On oxides and halides with a U in our tests, it told rightly whether a magnet has a net moment or is an antiferromagnet in 158 of 184, missed measured ordered moments by 0.3 μB on average, and gave an order to 10 of 11 that really have none. Its competing phases and elements may have used any of our builds. Put on one zero, their energies agreed within 0.13 meV per atom in nine of ten, but about one magnetic run in fifty ended in another state."}, "notes": ["The moments are spins alone, and a site's is that within a sphere whose radius is about 0.4 of its atom's shortest bond.", "A label such as Mn1 counts that element's sites, in the structure's order.", "The values with spin–orbit coupling rest on a further run, with no atom moved and the spins started along c. All the others leave it out.", "In our tests on five chlorides and bromides, the gap in r²SCAN with a U was up to 1.5 eV too narrow.", "With spin–orbit coupling a gap in r²SCAN+U+rVV10 is usually too narrow, so it needn't be nearer the real one than the gap without."], "caution": "Some of these results are doubtful; see the notes after them.", "values": {"magnetic_order": "antiferromagnetic", "kind_of_order_is_decided_in_this_method": true, "net_moment_μB_per_formula_unit": 0.0, "site_moments_μB": {"Mn1": [4.42, -4.42], "Mn2": [4.41, -4.41]}, "with_spin_orbit": {"sizes_of_spin_moments_μB": {"Mn": 4.41}}, "without_it_on_the_same_k_points": {"sizes_of_spin_moments_μB": {"Mn": 4.42}}, "list_of_orders": [{"order": "the ground state's order (spins opposed in all of the Mn1–Mn1 pairs at 5.00 Å, all of the Mn2–Mn2 pairs at 5.00 Å, all of the Mn1–Mn2 pairs at 5.07 Å and half of the Mn2–Mn2 pairs at 8.44 Å)", "energy_meV_per_magnetic_atom": -42}, {"order": "spins opposed in all of the Mn1–Mn1 pairs at 5.00 Å, all of the Mn2–Mn2 pairs at 5.00 Å, none of the Mn1–Mn2 pairs at 5.07 Å and half of the Mn2–Mn2 pairs at 8.44 Å", "energy_meV_per_magnetic_atom": -35}, {"order": "spins opposed in half of the Mn1–Mn1 pairs at 5.00 Å, half of the Mn2–Mn2 pairs at 5.00 Å, all of the Mn1–Mn2 pairs at 5.07 Å and half of the Mn2–Mn2 pairs at 8.44 Å", "energy_meV_per_magnetic_atom": -28}, {"order": "parallel spins", "energy_meV_per_magnetic_atom": 0}]}, "structure": {"cell": {"a": 4.984, "c": 35.56}, "sites": [["Tl", "4e", 0, 0, 0.2993], ["Tl", "4e", 0, 0, 0.4316], ["Mn", "2a", 0, 0, 0], ["Mn", "4e", 0, 0, 0.142], ["Cl", "4c", 0, 0.5, 0], ["Cl", "4e", 0, 0, 0.0702], ["Cl", "4e", 0, 0, 0.2114], ["Cl", "8g", 0, 0.5, 0.1384]], "relaxed_in": "r²SCAN+U+rVV10 (U = 1.7 eV on Mn)", "starting_structure": "a calculated one from the Alexandria database"}, "ground_state": {"method": "r²SCAN+U+rVV10", "program": "dft", "energy_above_hull_meV_per_atom": 16}, "notes_on_the_results": {"notes": ["By their coarse meshes of k-points, the list's energies can be several meV off.", "Spins are opposed in all of the Mn1–Mn1 pairs at 4.98 Å and in all of the Mn2–Mn2 pairs at 4.98 Å. The pairs that Cl bridges at over 140° are Mn–Cl–Mn at 4.98 Å (174 to 180°) and 5.05 Å (180°), all opposed.", "This is the lowest state found from nine collinear starts. The list's distances and energies, per Mn, are from rougher runs with fewer k-points, on the structure relaxed from parallel spins. With the two compared states relaxed and with the full k-points, this state lies 43 meV per Mn below parallel spins. The list leaves out further states, from −19.0 up.", "The ground state's band edges weren't searched for again with spin–orbit coupling, so its gap with that may be too wide."]}}